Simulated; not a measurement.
{"formula": "Ni5CoS8", "space_group": "F-43m", "property": "magnetic moments under pressure", "method": {"name": "r²SCAN, from cells of slightly less and more volume with the shape and atoms relaxed, at 0 K", "program": "dft", "known_error": "In our tests of r²SCAN on three strongly magnetic metals, the net moment's fall with pressure was within 12% of the measured one in two of them, but three times too small in YFe₂, and in 29 crystals whose d ln m/d ln V was 1 or more, another meta-GGA found no magnetic order in half, and typically differed by a factor of two in the rest."}, "notes": ["The remaining notes are on the crystal's structure and ground state.", "Without a U, r²SCAN can turn an insulating sulfide or selenide with moments into a metal, as r²SCAN did GaV₄S₈ in our tests, though most such metals had no gap in HSE06 either.", "r²SCAN can give a metal moments that are too large, or that the real one lacks, and can choose the wrong order."], "values": {"log_moment_slope_with_log_volume": 4.22, "hydrostatic_bulk_modulus_GPa": 91.6}, "structure": {"cell": {"a": 9.465}, "sites": [["Ni", "4a", 0, 0, 0], ["Ni", "16e", 0.6253, 0.6253, 0.6253], ["Co", "4c", 0.25, 0.25, 0.25], ["S", "16e", 0.383, 0.383, 0.383], ["S", "16e", 0.8669, 0.8669, 0.8669]], "relaxed_in": "r²SCAN", "starting_structure": "a calculated one from the Materials Project"}, "ground_state": {"method": "r²SCAN", "program": "dft", "energy_above_hull_meV_per_atom": 18, "magnetic_order": "ferrimagnetic"}, "notes_on_the_results": {"notes": ["With 2% less and more volume (steps of 0.02 in ln V), and the shape and atoms relaxed, in the same magnetic order, the pressure changes by +1.91 and −1.75 GPa, which is a bulk modulus of 91.6 GPa.", "The integral of the spin density's size, which is 0.42 μB per atom, changes by −8.69% when squeezed and by +8.19% when stretched, so d ln m/d ln V is 4.22. The net moment changes by −0.091 and +0.107 μB per formula unit."]}, "run_times": {"this_property": ["r²SCAN relaxation in a fixed cell, 3 runs (14 atoms, 432 k-points, spin-polarised): from 17 s (2 steps) to 22 s (3 steps) on 16 vCPUs (AMD EPYC), summing to 58 s."]}}